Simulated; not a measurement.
{"formula": "MgHg2Cd2Se5", "space_group": "I-4m2", "property": "surface energy and band edges", "of": {"face": "(1 0 0)", "termination": "MgHg2Cd2Se5, with MgHg2Cd2Se5 at 2.15 Å beneath it as cut"}, "method": {"name": "r²SCAN+rVV10 on a slab, with HSE06 for the band edges that are marked so", "program": "dft", "known_error": "In our tests on ten faces, ionisation energies were on average 0.4 eV off in HSE06 and 0.8 in r²SCAN, and up to 1.1 and 1.7 too low (MgO), and seven faces' affinities 0.3 and 0.4 eV off on average, and up to 0.9 and 1.2; the surface energy is untested."}, "notes": ["The cut breaks 3.1 Cd–Se (2.64 to 2.65 Å), 3.1 Hg–Se (2.66 Å) and 1.5 Mg–Se (2.57 Å) bonds per nm², for the two new faces together.", "The slab is bare and stoichiometric. A learned potential (PET-OMat) chose its cut and starting positions, from which r²SCAN+rVV10 relaxed it, with its middle held. A reconstruction may have been missed.", "The values leave out spin–orbit coupling.", "The remaining notes are on the crystal's structure and ground state.", "Without spin–orbit coupling, a narrow gap in r²SCAN+rVV10 of a compound of Sb, Te, Hg or Tl can be too wide as well as too narrow."], "structure": {"cell": {"a": 4.307, "c": 30.334}, "sites": [["Mg", "2a", 0, 0, 0], ["Hg", "4e", 0, 0, 0.1987], ["Cd", "4e", 0, 0, 0.403], ["Se", "2c", 0, 0.5, 0.25], ["Se", "4f", 0, 0.5, 0.0463], ["Se", "4f", 0, 0.5, 0.6473]], "relaxed_in": "r²SCAN+rVV10", "starting_structure": "a calculated one, made by putting other elements into a structure from the Materials Project or the Crystallography Open Database and relaxing it with the learned potential PET-OMat", "slab": {"atoms": 80, "thickness_A": 17.2, "surface_cell": {"a": 4.31, "b": 30.33, "gamma": 90.0}}}, "values": {"surface_energy_J_per_m2": 0.43, "ionisation_energy_eV": 5.76, "electron_affinity_eV": 5.26, "ionisation_energy_hse06_eV": 6.03, "electron_affinity_hse06_eV": 5.06, "gap_at_face_eV": 0.5, "tensile_surface_stress_averaged_over_directions_N_per_m": 0.3, "outer_atoms_move_out_from_slab_middle_A": {"Mg": -0.46, "Hg": -0.57, "Cd": -0.55, "Se": {"least": 0.08, "greatest": 0.29}}}, "ground_state": {"method": "r²SCAN+rVV10", "program": "dft", "energy_above_hull_meV_per_atom": 19, "magnetic_order": "none"}, "run_times": {"this_property": ["The learned potential PET-OMat, first guess at the structure, which DFT may not use (10 atoms): 9 s on 4 vCPUs (Intel Xeon).", "The learned potential PET-OMat, screening and relaxations of candidate slabs, 3 runs (at most 128 atoms): from 41 s (1 face) to 3.8 min (14 faces) on 16 vCPUs, summing to 5.2 min.", "r²SCAN+rVV10 single point, 11 runs: from 15 s (20 atoms, 25 k-points, cell with vacuum) to 2.5 min (80 atoms, 10 k-points, cell with vacuum) on 16 vCPUs (AMD EPYC), summing to 12 min.", "r²SCAN+rVV10 single point, 2 runs: 29 s (20 atoms, 9 k-points, cell with vacuum) and 52 s (10 atoms, 160 k-points) on 4 vCPUs (AMD EPYC).", "r²SCAN+rVV10 relaxation in a fixed cell, 6 runs (cell with vacuum): from 30 s (20 atoms, 16 k-points, 6 steps) to 4.3 min (80 atoms, 8 k-points, 7 steps) on 16 vCPUs (AMD EPYC), summing to 13 min.", "r²SCAN+rVV10 single point with band energies, 3 runs (cell with vacuum): from 81 s (40 atoms, 25 k-points, bands at 20 k-points) to 5.8 min (80 atoms, 7 k-points, bands at 15 k-points) on 16 vCPUs (AMD EPYC), summing to 12 min.", "r²SCAN+rVV10 single point with band energies, 2 runs (10 atoms, bands at 1 k-point): 12 s (49 k-points) and 15 s (81 k-points) on 4 vCPUs (AMD EPYC).", "HSE06 single point with band energies (10 atoms, 49 k-points, bands at 1 k-point): 56 s on 16 vCPUs (AMD EPYC).", "HSE06 single point (20 atoms, 9 k-points, cell with vacuum): 7.0 min on 16 vCPUs (AMD EPYC).", "HSE06 single point, 2 runs (50 atoms, cell with vacuum): 32 min (4 k-points) and 93 min (3 k-points) on 32 vCPUs (AMD EPYC).", "Together these used 80 vCPU-hours.", "These runs were for 3 cuts of its faces together."]}}